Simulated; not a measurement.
{"formula": "Rb3ScV2O8", "space_group": "P-3m1", "property": "elastic stiffness", "method": {"name": "r²SCAN, from the stresses under strains of about 1% with the atoms relaxed, at 0 K", "program": "dft", "known_error": "In our tests of r²SCAN on semiconductors and insulators without moments, the bulk modulus was typically 6% from the measured one (167 crystals), and the shear modulus 4%, mostly too high (57)."}, "notes": ["The constants are the independent ones, in Voigt's notation, with x along a and y in the plane of a and b.", "The first three moduli are a polycrystal's, as Hill's means of Reuss's and Voigt's bounds, and they give the sound speeds and the Debye temperature. The hydrostatic bulk modulus is a single crystal's, in the limit of zero pressure. The minimum conductivity is Cahill's estimate of what vibrations alone would carry in the same solid fully disordered, at high temperature, and isn't the crystal's.", "An elastically stable crystal can still have unstable vibrations.", "The remaining notes are on the crystal's structure and ground state.", "In a chromate or an alkali metal's vanadate, the gap in r²SCAN can be too wide, as four were by 15 to 23% in our tests."], "caution": "Some of these results are doubtful; see the notes after them.", "structure": {"cell": {"a": 5.839, "c": 7.793}, "sites": [["Rb", "1a", 0, 0, 0], ["Rb", "2d", "1/3", "2/3", 0.2934], ["Sc", "1b", 0, 0, 0.5], ["V", "2d", "1/3", "2/3", 0.73], ["O", "2d", "1/3", "2/3", 0.9417], ["O", "6i", 0.1712, 0.8288, 0.6568]], "relaxed_in": "r²SCAN", "starting_structure": "a calculated one from the Materials Project"}, "values": {"bulk_modulus_GPa": 56.6, "shear_modulus_GPa": 29.8, "young_modulus_GPa": 76.0, "poisson_ratio": 0.28, "elastically_stable": true, "elastic_constants_GPa": {"C11": 144, "C12": 43.3, "C13": 22.8, "C33": 75.8, "C44": 16.5, "C14": -8.3}, "density_g_per_cm3": 3.83, "hydrostatic_bulk_modulus_GPa": 53.1, "bulk_modulus_bounds_GPa": [53.1, 60.1], "shear_modulus_bounds_GPa": [24.6, 34.9], "universal_anisotropy_index": 2.2, "bulk_over_shear_modulus": 1.9, "young_moduli_along_x_y_z_GPa": [120, 120, 70.2], "linear_compressibilities_along_x_y_z_per_TPa": [4.04, 4.04, 10.8], "longitudinal_sound_speed_km_per_s": 5.01, "transverse_sound_speed_km_per_s": 2.79, "mean_sound_speed_km_per_s": 3.1, "debye_temperature_K": 363, "minimum_lattice_thermal_conductivity_W_per_m_K": 0.91}, "ground_state": {"method": "r²SCAN", "program": "dft", "energy_above_hull_meV_per_atom": 0, "magnetic_order": "none"}, "notes_on_the_results": {"notes": ["The crystal is so anisotropic that its polycrystal's shear modulus, and what follows from that, is only a rough guide."]}, "run_times": {"this_property": ["r²SCAN relaxation in a fixed cell for the elastic constants, 5 runs (14 atoms, 100 k-points): from 15 s (3 steps) to 70 s (7 steps) on 4 vCPUs (Intel Xeon), summing to 3.0 min."]}}